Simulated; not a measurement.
{"formula": "Sr2CaPt7B2", "space_group": "R-3m", "property": "Bader charges", "method": {"name": "r²SCAN, with Bader's analysis of the density", "program": "our DFT code", "known_error": "In our tests on over 100 crystals, our DFT code's and VASP's mean charges of an element differed by 0.01 e in the median, and by about 0.3 e at most, in perchlorates, where our DFT code's match a calculation with all the electrons."}, "notes": ["Sites are numbered by element in the order of the structure's list, and are given only where an element's atoms differ by 0.05 e or more.", "A Bader charge is not an oxidation state: in a salt it's usually smaller, and in an alloy it also counts how the atoms share the space.", "Our own script averages the atoms' charges, and gives any maximum of the density on a bond between two like atoms of a non-metal or metalloid to those atoms.", "Electrons between the atoms, as in an electride, count as an atom's unless the density has a maximum there.", "The values leave out spin–orbit coupling."], "structure": {"cell": {"a": 5.548, "c": 23.117}, "sites": [["Sr", "6c", 0, 0, 0.143], ["Ca", "3a", 0, 0, 0], ["Pt", "3b", 0, 0, 0.5], ["Pt", "18h", 0.1649, 0.8351, 0.3974], ["B", "6c", 0, 0, 0.3309]], "relaxed_in": "r²SCAN", "starting_structure": "a calculated one from the Open Quantum Materials Database"}, "values": {"mean_charges_e": {"Sr": 1.37, "Ca": 1.45, "Pt": -0.7, "B": 0.36}, "charges_of_unlike_sites_e": {"Pt1": -0.8, "Pt2": -0.68}, "mean_basin_volumes_Å3": {"Sr": 17.2, "Ca": 12.3, "Pt": 20.9, "B": 6.3}}, "ground_state": {"method": "r²SCAN", "program": "our DFT code", "energy_above_hull_meV_per_atom": 0, "magnetic_order": "none"}, "run_times": {"this_property": ["Our DFT code, r²SCAN single point with Bader charges (12 atoms, 500 k-points): 38 s on 4 vCPUs (AMD EPYC)."]}}